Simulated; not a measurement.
{"formula": "CuTa2O6", "space_group": "Pmmm", "property": "effective masses", "method": {"name": "r²SCAN without spin–orbit coupling or phonons, as the bare bands' conductivity masses, averaged over each edge's carriers at 300 K", "program": "The DFT code and BoltzTraP2 26.3.1", "known_error": "We have no test on magnets or on bands as narrow as its holes', whose masses depend strongly on the functional, and whose real carriers often hop as small polarons."}, "notes": ["A carrier's mass is the harmonic mean over directions.", "The distance to the next band is the least at one k-point, among the states within 0.1 eV of the edge.", "A density-of-states mass is that of one band with both spins which would hold as many carriers.", "The moments are held in their order, which a real crystal may have lost at 300 K. Another order, even of nearly the same energy, can halve or double a heavy mass.", "Coordinates of k are in the reciprocal axes of the conventional cell.", "The remaining notes are on the crystal's structure and ground state.", "r²SCAN can choose the wrong magnetic order, or give one to a crystal that really has none."], "caution": "Some of these results are doubtful; see the notes after them.", "values": {"electron_mass_mₑ": 1.8, "electron_masses_by_direction_mₑ": {"along b": 1.4, "along c": 1.6, "along a": 3.6}, "electron_density_of_states_mass_mₑ": 1.2, "effective_density_of_conduction_states_at_300_K_per_cm3": 3.5e+19, "conduction_bottom_at": "zone-boundary point k = (0, 0, 0.5)", "distance_to_the_next_conduction_band_of_its_spin_eV": 0.39, "distance_to_the_conduction_bottom_of_the_other_spin_eV": 0.05, "hole_mass_mₑ": 3.2, "hole_masses_by_direction_mₑ": {"along a": 1.9, "along c": 3.6, "along b": 7.0}, "hole_density_of_states_mass_mₑ": 2.6, "effective_density_of_valence_states_at_300_K_per_cm3": 1e+20, "valence_top_at": "zone-boundary point k = (0.5, 0.5, 0.5)", "distance_to_the_next_valence_band_of_its_spin_eV": 0.0, "distance_to_the_valence_top_of_the_other_spin_eV": 0.21}, "structure": {"cell": {"a": 7.494, "b": 7.509, "c": 7.553}, "sites": [["Cu", "1a", 0, 0, 0], ["Cu", "1b", 0.5, 0, 0], ["Cu", "1c", 0, 0, 0.5], ["Cu", "1h", 0.5, 0.5, 0.5], ["Ta", "8A", 0.2487, 0.255, 0.2501], ["O", "4u", 0, 0.2989, 0.2952], ["O", "4v", 0.5, 0.1811, 0.1875], ["O", "4w", 0.1929, 0, 0.322], ["O", "4x", 0.2966, 0.5, 0.1942], ["O", "4y", 0.186, 0.1843, 0], ["O", "4z", 0.321, 0.3091, 0.5]], "relaxed_in": "r²SCAN", "starting_structure": "a calculated one from the Materials Project"}, "ground_state": {"method": "r²SCAN", "program": "dft", "energy_above_hull_meV_per_atom": 6, "magnetic_order": "ferrimagnetic"}, "notes_on_the_results": {"notes": ["The gap of these bands, 1.09 eV, is well under HSE06's, 3.22, but HSE06 can overstate the gaps of such compounds, so either may be the nearer.", "The remaining notes are on the crystal's structure and ground state.", "Without a U, the gap in r²SCAN of a compound with moments on an open d shell can be several times too narrow."]}, "run_times": {"this_property": ["r²SCAN single point with band energies, 7 runs (36 atoms, 96 k-points, spin-polarised): from 39 s (bands at 35 k-points) to 2.2 min (bands at 160 k-points) on 16 vCPUs (AMD EPYC), summing to 12 min.", "BoltzTraP2, band interpolation and Boltzmann transport (36 atoms, 11 bands, 439 irreducible k-points): 7 s on 4 vCPUs (Intel Xeon).", "Together these used 3.1 vCPU-hours."]}}